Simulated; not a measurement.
{"formula": "LiCdBO3", "space_group": "P-6", "property": "lattice thermal conductivity", "of": {"temperature_K": 600}, "method": {"name": "the phonons' Boltzmann equation with three-phonon, four-phonon and isotope scattering, and wave-like tunnelling between branches, on forces from r²SCAN", "program": "The DFT code, phono3py 4.13 and FourPhonon 1.3, with our own scripts for the force constants", "known_error": "In our test of r²SCAN near 300 K on 7 crystals with such strongly damped phonons, it was typically a factor of 1.4 from the measured value, and mostly too low."}, "notes": ["The conductivity is a mean over directions, for the perfect lattice as it is at 0 K, whether or not that survives to this temperature.", "The force constants were fitted to the forces in 78 randomly displaced supercells, with Born charges found by perturbation theory with r²SCAN.", "The strongest bonds set the cubic forces' share, which says little of a loosely held atom.", "The carriers' medians are weighted by the heat that each mode carries, and that of the free path needn't be the product of the other two. These medians follow whichever modes still carry the heat, so more scattering can raise them.", "The carriers' speed along a direction is only its part that way, and the figures that name no direction are of the mean.", "Branches are counted from the lowest at each wavevector.", "The phonons' mesh has 375 wavevectors, and a listed mode's share of the heat is that of all its equivalent wavevectors together. The modes nearest Γ also stand for the longer waves that the mesh misses, so their shares, and those of the lowest frequencies, depend on the mesh. The four-phonon rates are sampled at random, so the lifetime and share of a mode that is scattered mostly that way can be far off.", "Tunnelling between branches is in the conductivity, and is left out of the shares of the heat and of the medians.", "An element's sites are numbered in the order in which the structure lists them.", "Wavevectors q are in the reciprocal axes of the conventional cell.", "The remaining notes are on the crystal's structure and ground state.", "The gap in r²SCAN is typically 20 to 30% too narrow, by our tests."], "caution": "Some of these results are doubtful; see the notes after them.", "values": {"conductivity_W_per_m_K": 3.3, "conductivity_by_axis_W_per_m_K": {"a": 2.2, "b": 2.2, "c": 5.5}, "isotopically_pure_conductivity_W_per_m_K": 3.3, "conductivity_in_100_nm_grains_W_per_m_K": 2.7, "conductivity_by_axis_within_one_100_nm_grain_W_per_m_K": {"a": 1.8, "b": 1.8, "c": 4.6}, "frequency_below_which_heat_is_carried_in_100_nm_grains_cm-1": {"50%": 62, "90%": 259}, "percent_of_heat_by_the_lowest_three_branches_in_100_nm_grains": 47, "lattice_thermal_diffusivity_mm2_per_s": 0.98, "isochoric_heat_capacity_MJ_per_m3_K": 3.32, "heat_carriers": {"median_free_path_nm": 13, "median_speed_km_per_s": 2.9, "median_lifetime_ps": 4.7, "percent_of_heat_capacity_that_carries_half_the_heat": 0.98}, "heat_carriers_along_the_best_direction": {"median_speed_km_per_s": 2.8, "median_lifetime_ps": 2.9, "percent_of_heat_capacity_that_carries_half_the_heat": 1.3}, "heat_carriers_along_the_worst_direction": {"median_speed_km_per_s": 2.3, "median_lifetime_ps": 8.4, "percent_of_heat_capacity_that_carries_half_the_heat": 0.18}, "frequency_below_which_heat_is_carried_cm-1": {"50%": 58, "90%": 240}, "percent_of_heat_by_frequency_cm-1": {"0 to 50": 34, "50 to 100": 41, "100 to 150": 8, "150 to 200": 4, "200 to 250": 5, "250 to 300": 4, "300 to 350": 2, "over 350": 4}, "percent_of_heat_by_branch": {"1": 18, "2": 25, "3": 8, "4": 8, "5": 14, "6": 2, "7 to 54": 25}, "modes_that_carry_the_most_heat": [{"branch": 5, "at": "q = (1/5, 0, 0)", "equivalent_wavevectors": 6, "frequency_cm-1": 58, "speed_km_per_s": 5.6, "lifetime_ps": 12, "percent_of_heat": 9.2}, {"branch": 2, "at": "q = (1/5, 0, 1/15)", "equivalent_wavevectors": 12, "frequency_cm-1": 34, "speed_km_per_s": 3.4, "lifetime_ps": 15, "percent_of_heat": 7.0}, {"branch": 2, "at": "q = (1/5, 0, 0)", "equivalent_wavevectors": 6, "frequency_cm-1": 30, "speed_km_per_s": 3.3, "lifetime_ps": 16, "percent_of_heat": 4.3}, {"branch": 1, "at": "q = (1/5, 1/5, 1/15)", "equivalent_wavevectors": 12, "frequency_cm-1": 41, "speed_km_per_s": 3.7, "lifetime_ps": 7.6, "percent_of_heat": 3.4}, {"branch": 3, "at": "q = (0, 0, 1/15)", "equivalent_wavevectors": 2, "frequency_cm-1": 37, "speed_km_per_s": 5.2, "lifetime_ps": 20, "percent_of_heat": 3.4}, {"branch": 5, "at": "q = (1/5, 0, 1/15)", "equivalent_wavevectors": 12, "frequency_cm-1": 62, "speed_km_per_s": 3.8, "lifetime_ps": 4.9, "percent_of_heat": 2.9}, {"branch": 2, "at": "q = (1/5, 0, 2/15)", "equivalent_wavevectors": 12, "frequency_cm-1": 49, "speed_km_per_s": 3.1, "lifetime_ps": 9.4, "percent_of_heat": 2.8}, {"branch": 1, "at": "q = (1/5, 0, 2/15)", "equivalent_wavevectors": 12, "frequency_cm-1": 39, "speed_km_per_s": 2.7, "lifetime_ps": 9.1, "percent_of_heat": 2.0}], "heat_capacity_weighted_anharmonic_linewidth_percent_of_frequency": 6.1, "cubic_forces_at_classical_thermal_displacements_percent_of_harmonic": 23, "four_phonon_percent_of_heat_carrying_phonons_scattering": 27, "tunnelling_percent_of_conductivity": 17}, "structure": {"cell": {"a": 8.312, "c": 3.255}, "sites": [["Li", "3j", 0.3832, 0.0413, 0], ["Cd", "3k", 0.0302, 0.7027, 0.5], ["B", "1a", 0, 0, 0], ["B", "1c", "1/3", "2/3", 0], ["B", "1f", "2/3", "1/3", 0.5], ["O", "3j", 0.1915, 0.1055, 0], ["O", "3j", 0.2276, 0.4755, 0], ["O", "3k", 0.5402, 0.1446, 0.5]], "relaxed_in": "r²SCAN", "starting_structure": "a measured one from the Crystallography Open Database"}, "ground_state": {"method": "r²SCAN", "program": "dft", "energy_above_hull_meV_per_atom": 0, "magnetic_order": "none"}, "notes_on_the_results": {"notes": ["The conductivity would be 41% higher without four-phonon scattering, and 2% lower in the relaxation-time approximation.", "Our own correction for the longest sound waves, which phono3py's mesh samples poorly, gives 11% of the conductivity.", "The grains' walls are taken to scatter every phonon. The conductivity in grains includes 0.55 W/(m K) of tunnelling, which was calculated again with the walls' scattering added to the modes' widths. The values by axis within one grain include tunnelling.", "Tunnelling isn't calculated again for the mean values without four-phonon scattering and with one isotope of each element, but is held at 0.55 W/(m K).", "By the fitted force constants, the lowest optical mode at Γ is 50 cm⁻¹, moving the atoms mostly along c, with 79% of its kinetic energy on Cd and 21% on O (13% on O1); and the lowest mode of the waves that double the cell, at M, is 31 cm⁻¹, moving the atoms mostly along c, with 70% of its kinetic energy on Cd and 26% on O (13% on O1). Under 40 cm⁻¹ the fit can be off by tens of cm⁻¹, and can hide a weak instability. A mode can be low because its atoms are heavy, so these shares needn't show which atom is held most loosely.", "At 600 K its phonons are strongly damped. Heat then also shifts their frequencies, which is left out, and can change the value by a third or more.", "A separate calculation of its harmonic spectrum, by frozen waves, found no imaginary mode at its own wavevectors."]}, "run_times": {"this_property": ["Drawing of randomly displaced supercells: 3 s on 4 vCPUs (AMD EPYC).", "r²SCAN single point, 58 runs: from 6 s (90 atoms, 4 k-points) to 17 s (90 atoms, 12 k-points) on 16 vCPUs, summing to 9.9 min.", "r²SCAN single point, 24 runs: from 13 s (54 atoms, 8 k-points) to 19 s (54 atoms, 2×2×2 k-mesh) on 4 vCPUs (AMD EPYC), summing to 6.7 min.", "r²SCAN DFPT permittivity and Born charges with their ground state (18 atoms, 63 k-points, further k-points of its own for the field's response): 14 s on 16 vCPUs (AMD EPYC).", "phono3py and FourPhonon, phonon Boltzmann transport with three-phonon scattering and randomly sampled four-phonon processes, after a fit of force constants to given forces (18 atoms, 375 three-phonon q-points): 3.9 min on 16 vCPUs (AMD EPYC).", "Together these used 4.2 vCPU-hours."]}}